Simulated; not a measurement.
{"formula": "Na4PbO4", "space_group": "P-1", "property": "point defect", "of": {"defect": "N on O's site", "site": ["O", "2i", 0.3419, 0.348, 0.9734]}, "method": {"name": "r²SCAN supercell at one k-point, searched from several starting structures in PBEsol, relaxed in VASP, given its energies by single points in our DFT code, corrected for its size, and set against HSE06's band edges", "program": "VASP 6.6.1 for the supercells' structures, with our DFT code for their energies, our DFT code for the band edges and the permittivity, our DFT code for the search for higher spins, and pydefect 0.10.1 for the correction", "known_error": "Twenty-four acceptors' levels were 0.26 eV from measured ones on average, and mostly too deep; formation energies were 0.5 eV off for Schottky and Frenkel pairs, nearly all in halides, and a like calculation of neutral oxygen vacancies was 0.8 eV off. All those tests but the oxygen vacancies' had VASP's energies for the supercells, and not our DFT code's. For those energies the cells weren't relaxed again in our DFT code, which would usually change the energies only slightly."}, "notes": ["N₂ and O₂ are taken as no richer than at 1000 K and 1 bar, and all else is at 0 K.", "The remaining notes are on the crystal's structure and ground state.", "The gap in r²SCAN is typically 20 to 30% too narrow, by our tests."], "caution": "The crystal's structure or ground state is in some doubt; see the notes after the results.", "structure": {"cell": {"a": 5.931, "b": 5.936, "c": 8.965, "alpha": 70.93, "beta": 82.49, "gamma": 68.76}, "sites": [["Na", "2i", 0.2214, 0.1121, 0.2054], ["Na", "2i", 0.2357, 0.9808, 0.5677], ["Na", "2i", 0.2461, 0.564, 0.4086], ["Na", "2i", 0.2518, 0.7481, 0.9949], ["Pb", "2i", 0.225, 0.3389, 0.7709], ["O", "2i", 0.0107, 0.1155, 0.8041], ["O", "2i", 0.0147, 0.685, 0.6225], ["O", "2i", 0.3419, 0.348, 0.9734], ["O", "2i", 0.4915, 0.1996, 0.6146]], "relaxed_in": "r²SCAN", "starting_structure": "a calculated one from the Materials Project"}, "values": {"host_band_gap_eV": 2.81, "stable_charges": null, "transition_levels": [{"charges": "+2/+1", "above_valence_band_eV": null, "below_conduction_band_eV": null}, {"charges": "+1/0", "above_valence_band_eV": null, "below_conduction_band_eV": null}], "formation_energy_with_fermi_level_at_valence_band_top_eV": {"+2": null, "+1": null, "0": 3.52, "-1": 6.81}, "formation_energy_with_fermi_level_in_mid_gap_eV": 3.26, "growth_for_these_energies": {"favours_the_defect": "most", "chemical_potentials_from_elements_at_0_K_eV": {"N": -1.03, "O": -1.71}, "in_equilibrium_with": ["the phases into which the crystal would decompose, in its place", "N₂ gas at 1000 K and 1 bar", "solid Na₂PbO₃ from the Materials Project", "solid Na₆PbO₅ from the Materials Project", "solid Na₆Pb₂O₅ (structure by analogy)"]}, "unpaired_electrons": {"+2": null, "+1": null, "0": 1}}, "ground_state": {"method": "r²SCAN", "program": "our DFT code", "energy_above_hull_meV_per_atom": 22, "magnetic_order": "none"}, "notes_on_the_results": {"notes": ["Charges from +3 to −1 were calculated, in a supercell of 54 atoms whose images lie 9.8 Å apart. There, at one mean-value k-point, away from Γ, VASP relaxed 22 defect structures with PBEsol, and then, with r²SCAN, the best at each charge that the defect held. A relaxation stops, often at its first step in the second functional, once it is predicted to gain under 4 meV more in the first or 8 meV in the second, and that gain is counted. One that runs out of steps may have up to 50 meV left. The size correction (after Kumagai and Oba) uses a static permittivity of 6.7 to 8.5 by axis. Of three sites it is on the one that is lowest at a charge of −1, by 0.30 and 0.31 eV in PBEsol. Its other charges were started only there, and on another site its levels may differ. Of the four sites that O has, only three were calculated.", "Aligned by the mean electrostatic potential, HSE06's valence-band top lies 0.70 eV below r²SCAN's, and its conduction-band bottom 0.30 eV above r²SCAN's, whose gap is 1.82 eV with the supercell's settings. These values leave out spin–orbit coupling, which hardly changes the ground state's gap. Unless it is said below, a deep level stays put while those edges move, so its depth changes by that edge's shift.", "The formation energies and levels are from single points in our DFT code with r²SCAN, at the same k-point, on the structures that VASP relaxed: the perfect cell's and the defect's at charges of +3, +2, +1, 0 and −1. The elements' energies are our DFT code's too, as the chemical potentials are. The structures, the spins and the orbitals that decide which states count are VASP's. So are r²SCAN's own gap and band edges above.", "No negative state was found to be stable in the gap (though the crossing (0/−1) lies only 0.48 eV inside the conduction band).", "At a charge of 0, with one unpaired electron and 86% of the atoms' spin on one N and one O, it has 1 O at 1.30 Å and 2 Na at 2.47 Å, where O had 1 Pb at 2.05 Å and 3 Na at 2.30 Å (of which 1 Na is now 2.56 Å away and 1 Pb is now 2.26 Å away), and one O atom has moved 2.3 Å towards the defect's site. At a charge of +1, with two unpaired electrons and 73% of the atoms' spin on one N and two O, it has 1 O at 1.27 Å and 2 Na at 2.39 to 2.43 Å, where O had 1 Pb at 2.05 Å and 3 Na at 2.30 Å (of which 1 Na is now 3.50 Å away and 1 Pb is now 2.31 Å away), and lies 1.0 Å off the site, and one O atom has moved 1.5 Å towards the defect's site. At a charge of +2, with one unpaired electron and 85% of the atoms' spin on one N and one O, it has 1 O at 1.28 Å and 2 Na at 2.42 to 2.46 Å, where O had 1 Pb at 2.05 Å and 3 Na at 2.30 Å (of which 1 Na is now 3.65 Å away and 1 Pb is now 2.36 Å away), and lies 1.2 Å off the site, and one O atom has moved 1.3 Å towards the defect's site.", "These energies put the crystal 22 meV per atom above its competing phases of other formulas, which is within the functional's error, so it is taken as level with them, which narrows the chemical potentials' range or fixes them.", "Where a closed shell's last filled and first empty orbitals lay close in energy and were at least partly localised, our DFT code relaxed it in r²SCAN both without spin and as a triplet. For the charge of +3, where they lay 0.31 eV apart, the triplet was then relaxed in VASP too, and there it lies 0.54 eV lower than the closed shell, and so takes its place. For the charge of −1, where they lay 0.41 eV apart, the triplet puts an electron into the conduction band, and so isn't counted as a state of the defect; its total energy is 0.12 eV higher than the closed shell's. With the true, wider gap the defect might hold such a triplet, so the spin at −1 is unsure in r²SCAN. No state with opposed spins and no net moment was sought.", "This method gives each carrier all of its band edge's move from r²SCAN to HSE06, or none of it, though a carrier may really take a part. Carriers that several atoms near the defect share are given none, which may leave the calculated state too low at a charge of +3. So the energy at a charge of +3 turns on that, and isn't settled.", "Where this defect's charge is +3, +2 or −1, an atom has left its site, or a carrier lies some way off, so the defect has no clear centre. The size correction's point charge is then put at whichever of several places, among the defect's parts, makes the correction largest. One point charge describes so extended a defect only roughly, so those energies and their levels are less sure.", "Each charge's spin was chosen at a k-point that splits degenerate levels, and in PBEsol unless another came close there or a triplet was run as above, so a higher one may be the true one. Only the nearest neighbours are listed, so longer bonds may be left out. In such a compound of Pb, HSE06's gap may be too wide as well as too narrow, and the levels' depths err with it. The edges' error also passes into the formation energies of charged states, and of those with a shallow or localised carrier.", "Any figure here that rests on the energy at a charge of +3 may be only rough. The size correction takes the defect for one point charge, which fits at least one of its states there poorly.", "At one or more charges, the potentials at the distant atoms, on which the correction for the supercell's size is aligned, disagree among themselves. So that correction is unusually uncertain there, and the values that it's likeliest to spoil aren't given.", "With two or more holes, this defect may have a lower structure than the search found, since the atoms around it can then bond or move in more ways than were tried. So the values that this is likeliest to change aren't given, and the others are for the structures that were found.", "The remaining notes are on the crystal's structure and ground state.", "Learned potentials relaxed some other structures of this formula and put them higher, and DFT didn't calculate them, so one may still be lower."]}, "run_times": {"this_property": ["Our DFT code, r²SCAN single point (18 atoms, 32 k-points): 19 s on 4 vCPUs (AMD EPYC).", "Our DFT code, HSE06 single point (18 atoms, 32 k-points): 1.8 min on 16 vCPUs (AMD EPYC).", "Our DFT code, r²SCAN single point with band energies (18 atoms, 75 k-points, bands at 4 k-points): 8 s on 16 vCPUs (AMD EPYC).", "Our DFT code, r²SCAN DFPT Γ-point phonons, permittivity and Born charges with their ground state (18 atoms, 60 k-points, further k-points of its own for the field's response): 94 s on 16 vCPUs (AMD EPYC).", "pydefect, finite-size charge corrections, 26 runs: 2 to 3 s each on 4 vCPUs, summing to 65 s.", "Our DFT code, r²SCAN relaxation of a supercell's atoms, to compare its spins, 4 runs (54 atoms, 1 k-point): from 60 s (3 steps) to 4.5 min (spin-polarised, 8 steps) on 4 vCPUs (Intel Xeon), summing to 10 min.", "Our DFT code, r²SCAN single point, 6 runs (54 atoms, 1 k-point): from 25 s to 74 s (spin-polarised, charged cell) on 4 vCPUs (Intel Xeon), summing to 4.7 min.", "Its runs, timed or not, include those on the perfect crystal, and any on an element, but not those behind its hull of competing phases."]}}